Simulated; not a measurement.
{"formula": "BaSr2OsO6(O2)", "space_group": "P2/m", "property": "band gap", "method": {"name": "HSE06, without phonons or spin–orbit coupling, but for the values that name the coupling", "program": "dft", "known_error": "In our tests on 13 compounds of Ru, Rh or Os without moments, to which it gave under 2.3 eV, HSE06's gap was always wider than the measured one, by 0.35 eV on average."}, "notes": ["The change that spin–orbit coupling makes to the gap is from HSE06 made self-consistent with it.", "Coordinates of k are in the reciprocal axes of the conventional cell."], "structure": {"cell": {"a": 4.464, "b": 5.429, "c": 7.19, "beta": 107.96}, "sites": [["Ba", "1a", 0, 0, 0], ["Sr", "2n", 0.3275, 0.5, 0.7082], ["Os", "1g", 0.5, 0, 0.5], ["O", "2m", 0.3917, 0, 0.733], ["O", "2n", 0.167, 0.5, 0.0079], ["O", "4o", 0.2093, 0.242, 0.392]], "relaxed_in": "r²SCAN", "starting_structure": "a calculated one from the Alexandria database"}, "values": {"band_gap_eV": 1.16, "gap_type": "indirect", "valence_top_at": "zone-boundary point k = (0, 0.5, 0)", "conduction_bottom_at": "Γ", "least_direct_gap_eV": 1.22, "least_direct_gap_at": "zone-boundary point k = (0.5, 0.5, −0.5)", "band_gap_with_spin_orbit_eV": 1.1, "least_direct_gap_with_spin_orbit_eV": 1.14}, "ground_state": {"method": "r²SCAN", "program": "dft", "energy_above_hull_meV_per_atom": 9, "band_gap_eV": 0.39, "band_gap_with_spin_orbit_eV": 0.35, "magnetic_order": "none"}, "run_times": {"this_property": ["HSE06 single point with band energies (12 atoms, 96 k-points, bands at 5 k-points): 30 s on 16 vCPUs (Intel Xeon).", "HSE06 single point with band energies (12 atoms, 24 k-points, bands at 1 k-point): 14 s on 16 vCPUs (AMD EPYC).", "HSE06+SOC single point with band energies (12 atoms, 24 k-points, bands at 1 k-point): 48 s on 16 vCPUs (AMD EPYC).", "Together these used 25 vCPU-minutes."]}}